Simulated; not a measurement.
{"formula": "C18H21O6P", "space_group": "P1", "property": "refractive index and optical absorption", "method": {"name": "r²SCAN+rVV10 by independent particles, moved to HSE06's gap, without excitons, local fields, phonons or spin–orbit coupling", "program": "dft", "known_error": "In our tests on three crystals of molecules or rare-gas atoms the refractive index was 6 to 9% too high, partly because their relaxed cells are denser than the measured ones."}, "notes": ["Local fields, which are strong in a molecule or a molecular ion, would lower the index most along its bonds, and can halve the birefringence, though they hardly changed a carbonate's.", "The onsets rest on HSE06's gap, which is too narrow in such crystals, and leave out excitons, which lower a real edge and so take back much of that error, or reverse it. In our two tests, that gap lay 0.3 and 0.4 eV above the measured edge of absorption.", "Coordinates of k are in the reciprocal axes of the conventional cell.", "The remaining notes are on the crystal's structure and ground state.", "In a crystal of molecules, the gap in r²SCAN+rVV10 was typically 35 to 45% narrower than by G₀W₀ in our tests."], "caution": "The crystal's structure or ground state is in some doubt; see the notes after the results.", "structure": {"cell": {"a": 7.116, "b": 7.706, "c": 8.388, "alpha": 70.85, "beta": 87.49, "gamma": 77.8}, "sites": [["C", "1a", 0, 0, 0], ["C", "1a", -0.068, 0.9475, 0.1784], ["C", "1a", 0.0163, 0.3063, 0.3745], ["C", "1a", 0.0665, 0.5332, 0.7162], ["C", "1a", 0.0831, 0.3561, 0.2097], ["C", "1a", 0.1628, 0.6588, 0.7741], ["C", "1a", 0.1232, 0.1528, 0.4991], ["C", "1a", 0.2525, 0.2526, 0.17], ["C", "1a", 0.2921, 0.0493, 0.4584], ["C", "1a", 0.3569, 0.098, 0.2941], ["C", "1a", 0.492, 0.4547, 0.4427], ["C", "1a", 0.5511, 0.8584, 0.9646], ["C", "1a", 0.6039, 0.7425, 0.8713], ["C", "1a", 0.5939, 0.359, 0.6113], ["C", "1a", 0.6165, 0.572, 0.1454], ["C", "1a", 0.644, 0.5561, 0.9889], ["C", "1a", 0.6492, 0.4327, 0.3167], ["C", "1a", 0.8349, 0.4219, 0.4169], ["H", "1a", -0.0118, 0.1518, 0.95], ["H", "1a", 0.0027, 0.4771, 0.1135], ["H", "1a", 0.0819, 0.8032, 0.7269], ["H", "1a", 0.1499, 0.9314, 0.9949], ["H", "1a", 0.0746, 0.1152, 0.6276], ["H", "1a", 0.0212, 0.9815, 0.2619], ["H", "1a", 0.1711, 0.6153, 0.9116], ["H", "1a", 0.1467, 0.388, 0.758], ["H", "1a", 0.309, 0.6523, 0.7288], ["H", "1a", 0.3036, 0.2931, 0.0418], ["H", "1a", 0.3747, 0.93, 0.5547], ["H", "1a", 0.3705, 0.393, 0.4333], ["H", "1a", 0.437, 0.6022, 0.4305], ["H", "1a", 0.509, 1.0089, 0.933], ["H", "1a", 0.4874, 0.0133, 0.2659], ["H", "1a", 0.6165, 0.7826, 0.7359], ["H", "1a", 0.6654, 0.2939, 0.3028], ["H", "1a", 0.6859, 0.4265, 0.9605], ["H", "1a", 0.9109, -0.0392, 0.9203], ["H", "1a", 0.7822, 1.0161, 0.1852], ["H", "1a", 0.9189, 0.5387, 0.7581], ["P", "1a", 0.8752, 0.6499, 0.4224], ["O", "1a", 0.0662, 0.5952, 0.5324], ["O", "1a", 0.529, 0.3067, 0.7496], ["O", "1a", 0.5567, 0.7567, 0.1322], ["O", "1a", 0.7079, 0.7559, 0.4846], ["O", "1a", 0.7883, 0.333, 0.5918], ["O", "1a", 0.9435, 0.7449, 0.2397]], "relaxed_in": "r²SCAN+rVV10", "starting_structure": "a measured one from the Crystallography Open Database"}, "values": {"refractive_index_at_long_wavelengths": 1.66, "electronic_permittivity": 2.76, "refractive_index_at_589_nm": 1.69, "refractive_index_at_589_nm_by_polarisation": {"at 40° from a": 1.57, "at 49° from b": 1.73, "at 28° from c": 1.76}, "birefringence_at_long_wavelengths": 0.182, "birefringence_at_589_nm": 0.2, "abbe_number": 35, "onset_of_direct_absorption_at_1_per_μm_eV": 5.01, "onset_above_band_gap_eV": 0.02, "onset_of_direct_absorption_at_10_per_μm_eV": 5.02, "direct_absorption_at_589_nm_per_μm": 0, "efficiency_of_an_ideal_solar_cell_0.5_μm_thick_by_direct_absorption_percent": 0.0}, "ground_state": {"method": "r²SCAN+rVV10", "program": "dft", "energy_above_hull_meV_per_atom": 200, "magnetic_order": "none"}, "notes_on_the_results": {"notes": ["Every transition is moved up by 0.88 eV, which makes the least direct gap 5.01 eV, as in HSE06. The band gap in HSE06 is 4.99 eV, and without phonons nothing is absorbed between the two.", "The transition across r²SCAN+rVV10's least direct gap, at the zone-boundary point k = (0.5, 0.5, 0), is weak: its Kane energy 2|p|²/m is 0.37 eV, as a mean over polarisations. The first transition at that point whose mean Kane energy is 1 eV or more lies 0.95 eV higher. But absorption is strong just above that gap, so the transition across the least direct gap doesn't describe the edge.", "The polarisations' onsets lie close together: their spread, from where one reaches 1 per μm to where all do, is 0.06 eV.", "Up to 12 eV, the mean ε₂, smoothed by 0.1 eV, has peaks of 0.99 at 5.1 eV, 3.8 at 6.2 eV and 1.7 at 7.2 eV.", "The remaining notes are on the crystal's structure and ground state.", "The crystal's relaxation moved far from the starting structure."]}, "run_times": {"this_property": ["HSE06 single point with band energies (46 atoms, 18 k-points, bands at 7 k-points): 37 s on 16 vCPUs (AMD EPYC).", "r²SCAN+rVV10 single point with independent-particle optics (46 atoms, 48 k-points, 174 bands, k·p interpolation between the k-points): 48 s on 16 vCPUs (AMD EPYC).", "r²SCAN+rVV10 single point with independent-particle optics (46 atoms, 48 k-points, 1 k-point for the optics, 68 empty bands): 29 s on 16 vCPUs (AMD EPYC).", "Together these used 30 vCPU-minutes."]}}